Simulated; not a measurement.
{"formula": "Cu5Cr2O10", "space_group": "P-1", "property": "band gap", "method": {"name": "HSE06, without phonons or spin–orbit coupling", "program": "dft", "known_error": "In our tests on 44 magnetic insulators of 3d metals, HSE06 missed the measured gap, mostly an edge of absorption, by 0.7 eV on average, and was usually too wide."}, "notes": ["The least direct gap is taken within one spin.", "HSE06's band edges were sought on its k-mesh, at points where the ground state's bands lie at or near their edges, and where its own levels pointed to a narrower gap. So a place that symmetry doesn't fix is usually taken from those bands, and is only rough.", "HSE06 can hold up moments and open a false gap in a compound that is really a metal, as many with one d electron or a mixed valence are.", "Coordinates of k are in the reciprocal axes of the conventional cell.", "The remaining notes are on the crystal's structure and ground state.", "r²SCAN binds monovalent Cu in oxides too weakly against divalent Cu and the metal, by about 0.1 eV for each Cu atom in our test against measurement. So it makes Cu₂O unstable against CuO and Cu, though the real one is stable.", "r²SCAN+U can choose the wrong magnetic order, or give one to a crystal that really has none."], "caution": "The crystal's structure or ground state is in some doubt; see the notes after the results.", "values": {"band_gap_eV": 1.64, "gap_type": "indirect, but nearly direct", "valence_top_at": "near k = (0, 0.4, 0.33)", "conduction_bottom_at": "near k = (−0.27, 0.47, 0.27)", "least_direct_gap_eV": 1.66, "least_direct_gap_at": "near k = (−0.2, 0.4, 0.31)", "sizes_of_the_largest_moments_within_atomic_spheres_μB": {"Cu": 0.74, "Cr": 0.71, "O": 0.27}}, "structure": {"cell": {"a": 5.29, "b": 5.321, "c": 7.823, "alpha": 91.2, "beta": 97.39, "gamma": 111.33}, "sites": [["Cu", "1a", 0, 0, 0], ["Cu", "2i", 0.2365, 0.1223, 0.6495], ["Cu", "2i", 0.4083, 0.7171, 0.9394], ["Cr", "2i", 0.1466, 0.4663, 0.2902], ["O", "2i", 0.1016, 0.205, 0.4152], ["O", "2i", 0.1422, 0.4701, 0.7593], ["O", "2i", 0.2469, 0.3867, 0.1037], ["O", "2i", 0.3068, 0.031, 0.8878], ["O", "2i", 0.3905, 0.7364, 0.3874]], "relaxed_in": "r²SCAN+U (U = 1 eV on Cr)", "starting_structure": "a calculated one from the Open Quantum Materials Database"}, "ground_state": {"method": "r²SCAN+U", "program": "dft", "energy_above_hull_meV_per_atom": 67, "band_gap_eV": 0.0, "magnetic_order": "ferrimagnetic"}, "notes_on_the_results": {"notes": ["Both edges belong to the minority spin.", "The structure was relaxed as a metal's, since r²SCAN+U leaves it no gap.", "The remaining notes are on the crystal's structure and ground state.", "The crystal comes out as a metal with its U, which suits insulators: a U favours moments, and an order of charges or orbitals that would open a gap can be missed."]}, "run_times": {"this_property": ["HSE06 single point with band energies, 2 runs (17 atoms, 75 k-points, spin-polarised): 2.7 min (bands at 14 k-points) and 3.3 min (bands at 15 k-points) on 16 vCPUs (AMD EPYC)."]}}